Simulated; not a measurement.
{"formula": "Ca2CoNb2O8", "space_group": "C2/c", "property": "band gap", "method": {"name": "HSE06, without phonons or spin–orbit coupling", "program": "dft", "known_error": "In our tests on 44 magnetic insulators of 3d metals, HSE06 missed the measured gap, mostly an edge of absorption, by 0.7 eV on average, and was usually too wide."}, "notes": ["The least direct gap is taken within one spin.", "HSE06's band edges were sought on its k-mesh, at points where the ground state's bands lie at or near their edges, and where its own levels pointed to a narrower gap. So a place that symmetry doesn't fix is usually taken from those bands, and is only rough.", "Excitations within a partly filled d shell can absorb light far below this gap.", "Coordinates of k are in the reciprocal axes of the conventional cell.", "The remaining notes are on the crystal's structure and ground state.", "r²SCAN+U can choose the wrong magnetic order, or give one to a crystal that really has none."], "caution": "The crystal's structure or ground state is in some doubt; see the notes after the results.", "structure": {"cell": {"a": 18.774, "b": 6.208, "c": 5.448, "beta": 91.2}, "sites": [["Ca", "8f", 0.2082, 0.1914, 0.244], ["Co", "4e", 0, 0.1366, 0.25], ["Nb", "8f", 0.1101, 0.3436, 0.7612], ["O", "8f", 0.0557, 0.1449, 0.5868], ["O", "8f", 0.0694, 0.372, 0.0966], ["O", "8f", 0.1826, 0.4437, 0.518], ["O", "8f", 0.1827, 0.1442, 0.8466]], "relaxed_in": "r²SCAN+U (U = 2.3 eV on Co)", "starting_structure": "a calculated one from the Materials Project"}, "values": {"band_gap_eV": 3.95, "gap_type": "indirect", "valence_top_at": "Γ", "conduction_bottom_at": "near k = (0.31, 0, −0.28)", "least_direct_gap_eV": 4.01, "least_direct_gap_at": "zone-boundary point k = (1, 0, 0)", "sizes_of_the_largest_moments_within_atomic_spheres_μB": {"Co": 2.64}}, "ground_state": {"method": "r²SCAN+U", "program": "dft", "energy_above_hull_meV_per_atom": 99, "band_gap_eV": 3.13, "magnetic_order": "ferromagnetic", "kind_of_order_is_decided_in_this_method": false}, "notes_on_the_results": {"notes": ["Both edges belong to the minority spin.", "The remaining notes are on the crystal's structure and ground state.", "The magnetic order is undecided, since the lowest states are too close to rank with confidence."]}, "run_times": {"this_property": ["HSE06 single point with band energies (26 atoms, 18 k-points, bands at 5 k-points, spin-polarised): 55 s on 16 vCPUs (AMD EPYC)."]}}